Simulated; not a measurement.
{"formula": "TlCd3(CO3)4", "space_group": "R32", "property": "effective masses", "method": {"name": "r²SCAN without spin–orbit coupling or phonons, as the bare bands' conductivity masses, averaged over each edge's carriers at 300 K", "program": "The DFT code and BoltzTraP2 26.3.1"}, "notes": ["A carrier's mass is the harmonic mean over directions.", "The distance to the next band is the least at one k-point, among the states within 0.1 eV of the edge.", "The moments are held in their order, which a real crystal may have lost at 300 K. Another order, even of nearly the same energy, can halve or double a heavy mass.", "The remaining notes are on the crystal's structure and ground state.", "The gap of an oxide of Zn, Cd, In or tetravalent Sn in r²SCAN is often half the real one.", "r²SCAN can choose the wrong magnetic order, or give one to a crystal that really has none."], "caution": "Some of these results are doubtful; see the notes after them.", "structure": {"cell": {"a": 10.08, "c": 8.42}, "sites": [["Tl", "3a", 0, 0, 0], ["Cd", "9d", 0.5289, 0, 0], ["C", "3b", 0, 0, 0.5], ["C", "9e", 0.4692, 0, 0.5], ["O", "9e", 0.596, 0, 0.5], ["O", "9e", 0.8724, 0, 0.5], ["O", "18f", 0.0081, 0.206, 0.8244]], "relaxed_in": "r²SCAN", "starting_structure": "a calculated one from the Alexandria database"}, "values": {"electron_mass_mₑ": 7.5, "electron_masses_by_direction_mₑ": {"in the ab plane": 6.0, "along c": 14}, "electron_density_of_states_mass_mₑ": 7.8, "effective_density_of_conduction_states_at_300_K_per_cm3": 5.4e+20, "distance_to_the_next_conduction_band_of_its_spin_eV": 3.17, "hole_mass_mₑ": 3.9, "hole_masses_by_direction_mₑ": {"in the ab plane": 4.0, "along c": 3.9}, "hole_density_of_states_mass_mₑ": 9.7, "effective_density_of_valence_states_at_300_K_per_cm3": 7.6e+20, "distance_to_the_next_valence_band_of_its_spin_eV": 0.74}, "ground_state": {"method": "r²SCAN", "program": "dft", "energy_above_hull_meV_per_atom": 47, "magnetic_order": "antiferromagnetic"}, "notes_on_the_results": {"notes": ["The gap of these bands, 0.38 eV, is well under HSE06's, 1.12, so their edges may be other states than the real ones, or have other shapes.", "The magnetic cell is twice as large as the crystal's primitive cell. That folds the bands, so the next band can be the same one, brought from another wavevector.", "The remaining notes are on the crystal's structure and ground state.", "The ground state's band edges weren't searched for again with spin–orbit coupling, so its gap with that may be too wide.", "By the formula's charges, its Tl has a partly filled s shell, so in the real crystal those ions may split into two valences, and have no moments. In our tests the lowest forms of BaBiO₃, SrBiO₃ and BiO₂ had two Bi sites and no moments."], "on_the_method": {"known_error": "We have no test on magnets or on bands as narrow as its electrons' and holes', whose masses depend strongly on the functional, and whose real carriers often hop as small polarons."}}, "run_times": {"this_property": ["r²SCAN single point with band energies, 6 runs (40 atoms, 80 k-points, spin-polarised): from 28 s (bands at 1 k-point) to 7.8 min (bands at 320 k-points) on 16 vCPUs, summing to 18 min.", "BoltzTraP2, band interpolation and Boltzmann transport (40 atoms, 4 bands, 376 irreducible k-points): 3 s on 4 vCPUs (AMD EPYC).", "Together these used 4.9 vCPU-hours."]}}